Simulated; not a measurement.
{"formula": "Cd2SeS", "space_group": "P3m1", "property": "point defect", "of": {"defect": "Se on Cd's site", "site": ["Cd", "1b", "1/3", "2/3", 0.4787]}, "method": {"name": "r²SCAN+rVV10 supercell at one k-point, searched from several starting structures in PBEsol, corrected for its size, and set against HSE06's band edges", "program": "VASP 6.6.1, with our DFT code for the band edges and the permittivity, and pydefect 0.10.1 for the correction", "known_error": "This sort of defect wasn't checked systematically, but donors' levels deeper than 0.1 eV were 0.4 eV from measured ones on average, and anion vacancies' 0.6 eV; formation energies were 0.5 eV off for Schottky and Frenkel pairs, nearly all in halides, and a like calculation of neutral oxygen vacancies was 0.8 eV off."}, "notes": ["Charges from +4 to −2 were calculated, in a supercell of 48 atoms whose images lie 10.9 Å apart. There, at one mean-value k-point, away from Γ, VASP relaxed 28 defect structures with PBEsol, and then, with r²SCAN+rVV10, the best at each charge that the defect held. A relaxation stops, often at its first step in the second functional, once it is predicted to gain under 4 meV more in the first or 8 meV in the second, and that gain is counted. One that runs out of steps may have up to 50 meV left. The size correction (after Kumagai and Oba) uses a static permittivity of 9.1 to 9.6 by axis. Of two sites it is on the one that is lowest at a charge of +4, by 0.53 eV in PBEsol. Its other charges were started only there, and on another site its levels may differ.", "The remaining notes are on the crystal's structure and ground state.", "The gap in r²SCAN+rVV10 is typically 20 to 30% too narrow, by our tests."], "caution": "Some of these results are doubtful; see the notes after them.", "structure": {"cell": {"a": 4.227, "c": 6.896}, "sites": [["Cd", "1a", 0, 0, 0], ["Cd", "1b", "1/3", "2/3", 0.4787], ["Se", "1a", 0, 0, 0.6162], ["S", "1b", "1/3", "2/3", 0.111]], "relaxed_in": "r²SCAN+rVV10", "starting_structure": "a calculated one from the Materials Project"}, "values": {"host_band_gap_eV": 1.73, "stable_charges": [2, 1, 0, -2], "further_charges_may_be_stable": true, "transition_levels": [{"charges": "+2/+1", "above_valence_band_eV": 0.26, "below_conduction_band_eV": 1.48}, {"charges": "+1/0", "above_valence_band_eV": 0.63, "below_conduction_band_eV": 1.11}, {"charges": "0/-2", "above_valence_band_eV": 1.51, "below_conduction_band_eV": 0.22}], "formation_energy_with_fermi_level_at_valence_band_top_eV": {"+2": 0.72, "+1": 0.97, "0": 1.6, "-1": 3.21, "-2": 4.62}, "formation_energy_with_fermi_level_in_mid_gap_eV": 1.6, "growth_for_these_energies": {"favours_the_defect": "most", "chemical_potentials_from_elements_at_0_K_eV": {"Se": 0.0, "Cd": -1.45}, "in_equilibrium_with": ["the phases into which the crystal would decompose, in its place", "elemental Se", "solid CdSe from the Materials Project"]}, "opposite_growth": {"chemical_potentials_from_elements_at_0_K_eV": {"Se": -1.45, "Cd": 0.0}, "in_equilibrium_with": ["the phases into which the crystal would decompose, in its place", "elemental Cd", "solid CdSe from the Materials Project"], "adds_to_formation_energy_eV": 2.91}, "unpaired_electrons": {"+2": 0, "+1": 1, "0": 0, "-2": 0}, "capture_of_a_carrier": {"charge_before": 1, "captures": "electron", "zero_phonon_line_eV": 1.11, "relaxation_energy_eV": 0.53, "mean_phonon_energy_meV": 20, "huang_rhys_factor": 26.0, "classical_barrier_to_nonradiative_capture_eV": 0.16, "emission_peak_if_radiative_eV": 0.58, "emission_width_at_300_K_eV": 0.4}}, "ground_state": {"method": "r²SCAN+rVV10", "program": "our DFT code", "energy_above_hull_meV_per_atom": 7, "magnetic_order": "none"}, "notes_on_the_results": {"notes": ["Aligned by the mean electrostatic potential, HSE06's valence-band top lies 0.30 eV below r²SCAN+rVV10's, and its conduction-band bottom 0.25 eV above r²SCAN+rVV10's, whose gap is 1.18 eV with the supercell's settings. Unless it is said below, a deep level stays put while those edges move, so its depth changes by that edge's shift.", "The level (0/−2) takes more than one electron at once, but there the charge −1 lies 0.09 eV higher, so near that a negative U isn't shown.", "At a charge of +2, it has 3 Se at 2.50 to 2.54 Å and 1 S at 2.63 Å, where Cd had 1 S at 2.54 Å and 3 Se at 2.62 Å. At a charge of +1, with one unpaired electron and 81% of the atoms' spin on two Se, it has 3 Se at 2.50 to 3.00 Å and 1 S at 2.58 Å, where Cd had 1 S at 2.54 Å and 3 Se at 2.62 Å, and lies 0.5 Å off the site. At a charge of 0, it has 1 S at 2.50 Å and 2 Se at 2.54 Å, where Cd had 1 S at 2.54 Å and 3 Se at 2.62 Å (of which 1 Se is now 3.37 Å away), and lies 1.0 Å off the site. At a charge of −2, it has 1 S at 2.30 Å, 1 Cd at 2.59 Å and 1 Se at 2.95 Å, where Cd had 1 S at 2.54 Å and 3 Se at 2.62 Å (of which 2 Se are now 3.51 Å away), and lies 1.7 Å off the site, and one S atom has moved 1.1 Å away from the defect's site.", "These energies put the crystal 7 meV per atom above its competing phases of other formulas, which is within the functional's error, so it is taken as level with them, which narrows the chemical potentials' range or fixes them.", "At a charge of +1 the defect can capture an electron from the conduction-band bottom, which frees 1.11 eV. The atoms then move, by 4.9 amu^½ Å in mass-weighted distance, and give 0.53 eV to phonons, so the emission peaks at 0.58 eV. Of that relaxation, 0.10 eV is the correction for the cell's size, mostly for the ions' polarisation beyond it. The motion and its forces are only those within the cell. By the forces that set off that motion, the phonons' mean energy is 20 meV, and so the Huang–Rhys factor is 26. That makes the band 0.24 eV wide at half its height in the cold, and 0.40 eV at 300 K. The two states' parabolas cross 0.16 eV up, which is the classical barrier to capture without light. Any error in HSE06's gap passes into these energies. Stiff modes rule the phonons' mean energy, so the Huang–Rhys factor is a lower bound. In our tests in GaN, this method's emission peaks were 0.15 to 0.9 eV too low.", "That near the valence-band top, and at so high a charge, (+2/+1) may not lie in the gap at all, given the error of the correction for the cell's size. That near the conduction-band bottom, and at so high a charge, (0/−2) may not lie in the gap at all, given the error of the correction for the cell's size.", "The level (+2/+1) lies inside r²SCAN's own valence band, and would leave the gap if it moved with that edge to HSE06's. The level (0/−2) lies inside r²SCAN's own conduction band, and would leave the gap if it moved with that edge to HSE06's. Only the nearest neighbours are listed, so longer bonds may be left out."]}, "run_times": {"this_property": ["Our DFT code, r²SCAN single point, 2 runs (4 atoms): 7 s (144 k-points) and 11 s (450 k-points) on 4 vCPUs (AMD EPYC).", "Our DFT code, r²SCAN single point with band energies, 3 runs (4 atoms): from 7 s (144 k-points, bands at 3 k-points) to 11 s (240 k-points, bands at 4 k-points) on 4 vCPUs (AMD EPYC), summing to 28 s.", "Our DFT code, HSE06 single point (4 atoms, 196 k-points): 14 s on 16 vCPUs (AMD EPYC).", "Our DFT code, r²SCAN DFPT Γ-point phonons, permittivity and Born charges with their ground state (4 atoms, 243 k-points, further k-points of its own for the field's response): 39 s on 16 vCPUs (AMD EPYC).", "pydefect, finite-size charge corrections, 27 runs: 2 to 4 s each on 4 vCPUs (AMD EPYC), summing to 81 s.", "Its runs, timed or not, include those on the perfect crystal, and any on an element, but not those behind its hull of competing phases."]}}